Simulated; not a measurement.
{"step": "AlH(CH3)Cl* → AlH(CH3)* + Cl*", "face": "Al₃Ta(110)", "about": "Part of a network of reactions for the thermal atomic layer deposition of Al3Ta on itself. The slab was cut from the crystal at rev-vdW-DF2's lattice (a = 3.846, c = 8.550 Å), and is 8.1 Å thick, with its lowest 57% of atoms held and Al outermost. In rev-vdW-DF2 it had the lowest surface energy of 23 endings of 9 low-index faces that aren't polar, each in its smallest cell, at chemical potentials midway between those of the film's equilibria with its two neighbouring solids. In rev-vdW-DF2's tests of this slab with Cl, CO and an adatom, a finer k-mesh than the energies' moved an energy of adsorption by up to 0.01 eV (0.7%), a wider cell (where the site was the same) by 0.01 eV (0.6%), and more held layers by 0.04 eV (2.3%), where the percentages are of those energies' mean size.", "method": "Plane-wave PAW DFT in our DFT code. rev-vdW-DF2 made the structures and vibrations, from starts that learned potentials proposed, and r²SCAN+rVV10, optB88-vdW and RPBE are single points on those structures. optB88-vdW is close kin to rev-vdW-DF2, so their agreement shows little, and RPBE has no dispersion, so it binds large fragments too weakly. A star marks what is adsorbed. Each fragment is alone in its cell on a clean face, where a film that grows is crowded and rough. Energies are electronic, with no zero-point energy unless they say so. The slab is Al66Ta18, with its lowest 48 atoms held, in a cell of 1.40 nm² by 25 Å, with a dipole correction. Its k-mesh is 2×2 shifted for structures and 3×3 for energies, which are extrapolated from a Gaussian smearing of 0.2 eV. Each energy had a search for lower electronic states. rev-vdW-DF2's also tested for a magnet, and the other methods have spin only where it found one. Wavenumbers are with the slab held still, so by the reduced mass the stretch of a bond to one of its atoms is too low, by up to about half where that atom is much the lighter. Reactants and products are each at their lowest found, and apart, from runs that aren't among those timed here. Free molecules and solids were relaxed in rev-vdW-DF2 too, in cells and meshes of their own, and each method has one cutoff for them and the slab. Atoms count as bonded within 1.22 times the sum of their covalent radii plus 0.1 Å, and hollows of different stacking aren't told apart.", "search": "The learned potential PET-MAD began 18 scans and 40 guesses with the bonds half made, and refined the lowest, which it also tried at 24 other places. Another learned potential climbed from 32 copies of the lowest tops. DFT tried 2 of the lowest paths, and a lower one may exist. Moves between sites and conformers are taken to be faster than the step. One calculator jumped between all these structures, which is the likely cause of any warning on its trajectory's energy.", "known_errors": ["Against 15 barriers of small molecules on Ru, Rh, Ir and NiAl, derived from measurements (three are those of functionals that match molecular beams, one of them RPBE), the mean absolute error was 0.41 eV (46% of the mean size) in rev-vdW-DF2, 0.50 (55%) in r²SCAN+rVV10, 0.35 (39%) in optB88-vdW and 0.16 (18%) in RPBE. On average rev-vdW-DF2 put the 7 from the gas 0.56 eV (77%) too low, the 5 splittings on the surface 0.29 eV (31%) too low and the 3 recombinations 0.28 eV (22%) too high. In rev-vdW-DF2, 29 differences between them of over 0.2 eV (0.87 on average) were 58% off, and 86% had the right sign. So rev-vdW-DF2 missed our pass mark (0.2 eV and 25%, with differences under 50% off and 85% right in sign). RPBE met it. Trends between faces are barely tested. No measured case had a halogen, a precursor or a large ligand, or was on Mo or a silicide.", "In all 26 whole reactions that were checked against tabulated enthalpies (of metal halides, carbonyls and RuO₄), all four methods put the way from the gaseous precursor to the film too far uphill, by a mean 1.6 to 1.9 eV a molecule (47% to 57% of the mean size). Their spread doesn't show this error, and how it's shared among the steps is unknown.", "A random 162 steps were searched again on PET-MAD alone, about three times as hard and from another seed. In rev-vdW-DF2 its top was over 0.1 eV lower (about 14% of a typical barrier) in 24, and that much higher in 11. Only 10 of the lower ones were converged saddles that lead to the products, and those were at most 0.5 eV lower.", "As a test of the program alone, VASP made r²SCAN+rVV10 single points on the same structures for 1099 steps of smaller fragments without spin. Its barriers differed from our DFT code's by a mean 0.004 eV (0.6% of their mean size), and by at most 0.03."], "outcome": "The top is a saddle that was converged on DFT's forces, with a negative curvature along its mode. DFT relaxations from its two sides gave the structures before and after it. Those could stop at 0.05 eV/Å, so either may be a shelf and no true minimum.", "top_above_the_reactants_eV": {"rev-vdW-DF2": 0.39, "r²SCAN+rVV10": 0.44, "optB88-vdW": 0.4, "RPBE": 0.36, "range": "0.08 eV, 20% of their mean size (0.05 eV without RPBE)"}, "top_above_the_free_molecule_eV": {"rev-vdW-DF2": -1.61, "r²SCAN+rVV10": -1.77, "optB88-vdW": -1.57, "RPBE": -0.97, "range": "0.80 eV, 54% of their mean size (0.20 eV without RPBE)", "signs": "agree"}, "reaction_energy_eV": {"rev-vdW-DF2": 0.45, "r²SCAN+rVV10": 0.51, "optB88-vdW": 0.47, "RPBE": 0.36, "range": "0.15 eV, 34% of their mean size (0.06 eV without RPBE)", "signs": "agree"}, "rates": {"about": "By transition-state theory, at kT/h over the highest in free energy of the top and the two sides, with no tunnelling, diffusion or count of equivalent paths. Where two fragments meet, a constant is per site, and is to be multiplied by both coverages. The adsorbate's atoms vibrate harmonically on a rigid slab, with imaginary modes and those under 50 cm⁻¹ raised to that, which understates the entropy of what is loosely bound.", "°C": [200, 300, 400], "forward": {"rev-vdW-DF2_zero_point_change_to_the_top_eV": -0.01, "rev-vdW-DF2_prefactor_over_the_top_at_300_°C_per_s": "5.2e+12", "log10_rate_constant_per_s": {"rev-vdW-DF2": [8.7, 9.4, 9.9], "r²SCAN+rVV10": [8.0, 9.0, 9.6], "optB88-vdW": [8.5, 9.3, 9.8], "RPBE": [9.0, 9.7, 10.2], "range": [1.0, 0.7, 0.6], "range_without_RPBE": [0.7, 0.4, 0.3]}}, "backward": {"rev-vdW-DF2_zero_point_change_to_the_top_eV": 0.0, "rev-vdW-DF2_prefactor_over_the_top_at_300_°C_per_s": "2.0e+12", "log10_rate_constant_per_s": {"rev-vdW-DF2": [13.0, 12.9, 12.8], "r²SCAN+rVV10": [13.0, 13.0, 12.9], "optB88-vdW": [13.0, 12.9, 12.8], "RPBE": [12.4, 12.4, 12.4], "range": [0.6, 0.6, 0.5], "range_without_RPBE": [0.0, 0.1, 0.1]}}, "from_the_gas": {"about": "Of an ideal gas that is trapped at every collision, and then either leaves or takes this step, on 15 sites a nm².", "collisions_per_site_and_s_at_10_Pa": [9100.0, 8300.0, 7600.0], "log10_chance_per_collision": {"rev-vdW-DF2": [0.0, 0.0, 0.0], "r²SCAN+rVV10": [0.0, 0.0, 0.0], "optB88-vdW": [0.0, 0.0, 0.0], "RPBE": [0.0, 0.0, 0.0], "range": [0.0, 0.0, 0.0], "range_without_RPBE": [0.0, 0.0, 0.0]}}}, "in_rev-vdW-DF2": {"apart": {"AlH(CH3)Cl*": "Al to 3 Al and 1 Ta; Cl to 1 Al; H to 1 Al", "AlH(CH3)*": "Al to 3 Al and 1 Ta; H to 1 Al", "Cl*": "Cl to 2 Al"}, "along_the_path": {"before": {"eV_against_the_top_on_the_structures_mesh": -0.36, "parting_Al1–Cl6_Å": 2.36, "bonded": "Al to 3 Al and 1 Ta; Cl to 1 Al; H to 1 Al"}, "top": {"eV_against_the_top_on_the_structures_mesh": 0.0, "parting_Al1–Cl6_Å": 3.29, "bonded": "Al to 3 Al and 1 Ta; Cl to 2 Al; H to 1 Al"}, "after": {"eV_against_the_top_on_the_structures_mesh": 0.0, "parting_Al1–Cl6_Å": 3.47, "bonded": "Al to 3 Al and 1 Ta; Cl to 2 Al; H to 1 Al"}}, "at_the_top": {"bonds_to_the_slab_Å": {"Al1–Al(s)": [2.65, 2.92, 3.01], "Al1–Ta(s)": [2.68], "Cl6–Al(s)": [2.36, 2.62], "H7–Al(s)": [1.73]}, "own_bonds_Å": {"Al1–C2": 1.96, "C2–H3": 1.1, "C2–H4": 1.1, "C2–H5": 1.1, "Al1–H7": 1.82}, "bader_charge_e": -1.09, "bader_charges_e": {"Al1": 1.31, "C2": -0.72, "H3": 0.0, "H4": 0.0, "H5": 0.02, "Cl6": -0.85, "H7": -0.85}, "work_function_eV": {"clean": 4.01, "with_it": 4.21}, "d_band_centre_of_the_bonded_atoms_when_clean_eV": 0.47, "largest_move_of_a_slab_atom_Å": 0.17, "wavenumbers_cm-1": "49i 60 77 88 104 135 202 213 226 460 622 638 646 1076 1168 1356 1391 1393 2929 3001 3021", "structure_Å": "Al1 0.00 0.00 1.42; C2 0.20 0.71 3.24; H3 -0.67 1.33 3.51; H4 1.10 1.35 3.30; H5 0.30 -0.10 3.97; Cl6 2.77 -1.64 2.11; H7 -0.99 -1.49 1.77; Ta(s) 0.30 0.22 -1.23; Al(s) 1.68 -1.95 0.04; Al(s) -1.09 2.40 -0.03; Al(s) -1.14 -2.00 0.12; Al(s) 4.37 -1.92 0.06"}}, "notes": ["No barrier was sought between the gas and its adsorbed state.", "In rev-vdW-DF2, r²SCAN+rVV10, optB88-vdW the top lies below the reactants or the products, so the barrier is only the rise to the higher of those."], "run_times": ["a search for a fragment's poses with the learned potential PET-MAD (91 atoms): 316 s on 16 vCPUs (AMD EPYC).", "a search for a step's saddles with the learned potential PET-MAD (91 atoms): 795 s on 16 vCPUs (AMD EPYC).", "rev-vdW-DF2 search for a saddle and its ends in our DFT code, with the learned potential PET-MAD choosing the steps (91 atoms): 706 s on 16 vCPUs (AMD EPYC).", "rev-vdW-DF2 relaxation of a slab in our DFT code (84 atoms): 35 s on 16 vCPUs (AMD EPYC).", "rev-vdW-DF2 single point on a slab in our DFT code, with a search for lower electronic states, 3 runs (84 to 91 atoms): 18 to 1,201 s each on 16 vCPUs (AMD EPYC, Intel Xeon).", "r²SCAN+rVV10 single point on a slab in our DFT code, with a search for lower electronic states, 2 runs (84 to 91 atoms): 126 to 233 s each on 16 vCPUs (AMD EPYC, Intel Xeon).", "optB88-vdW single point on a slab in our DFT code, with a search for lower electronic states, 2 runs (84 to 91 atoms): 29 to 109 s each on 16 vCPUs (AMD EPYC, Intel Xeon).", "RPBE single point on a slab in our DFT code, with a search for lower electronic states, 2 runs (84 to 91 atoms): 28 to 34 s each on 16 vCPUs (AMD EPYC).", "searches for saddles and their ends with a learned potential, and not DFT (91 atoms): 19 s on one shared H100.", "rev-vdW-DF2 force constants of an adsorbate by finite differences in our DFT code, 2 runs (91 atoms): 431 to 1,104 s each on 16 vCPUs (AMD EPYC, Intel Xeon)."]}